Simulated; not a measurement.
{"title": "Hydrogen abstraction by a radical, on α-cristobalite SiO₂(101) with 4.9 single silanols per nm²: first W(NtBu)₂(NMe₂)₂ binds at O–H and loses NMe₂ as HNMe₂; and in this step the radical OH takes a hydrogen from the grafted group's NMe₂", "sort": "hydrogen abstraction by a radical", "process": "Steps of this sort occur in a plasma's half-cycle of atomic layer deposition. These molecules and this surface are one of many combinations that were calculated for comparison, and need not be a working process.", "equation": "O–W(NtBu)₂(NMe₂)* + OH → O–W(NtBu)₂(NMeCH₂)* + H₂O", "notation": "A star marks what is bound to the surface. The atoms before a grafted atom count the surface's hydrogens that its ligands have taken, and it may be bonded to more. NtBu is tert-butylimido and NMe₂ is dimethylamido.", "surface": "α-cristobalite SiO₂(101) with 4.9 single silanols per nm², carrying the product of O–H* + W(NtBu)₂(NMe₂)₂ → O–W(NtBu)₂(NMe₂)* + HNMe₂. Its W atom is bonded to one O of the face's own", "molecules": ["W(NtBu)₂(NMe₂)₂, bis(tert-butylimido)bis(dimethylamido)tungsten (BTBMW)", "OH, hydroxyl radical"], "series": [{"series": "on α-cristobalite SiO₂(101) with 4.9 single silanols per nm²: first W(NtBu)₂(NMe₂)₂ binds at O–H and loses NMe₂ as HNMe₂; and in this step the radical R takes a hydrogen from the grafted group's NMe₂", "what_changes": "the radical R", "here": "OH"}], "method": {"slab": "The slab was cut from the bulk crystal, with two sheets of tetrahedra. Its lowest layers are held at the bulk's places, and their cut bonds are capped with H. Its top was annealed with the learned potential PET-MAD-S 1.6, and r²SCAN+rVV10 then chose among several forms. The cell has r²SCAN+rVV10's own lattice constants. For this record DFT relaxed all but the 40 held atoms of the slab's 149 (WSi₃₂C₁₀H₃₉N₃O₆₄), in a periodic cell of 12.86 by 12.86 Å at 99° (1.63 nm²) that is 25 Å high. Any DFT that went into making the slab beforehand, as for its lattice constants, was done in our DFT code, another plane-wave PAW code.", "dft": "Plane-wave PAW DFT in VASP 6.6.1, with a cutoff of 500 eV, the Γ point alone, Gaussian smearing of 0.01 eV and a dipole correction. Each gas is one molecule in a box, at the same cutoff. The PAW datasets are VASP's C_GW_new, H_GW, N_GW_new, O_GW_new, Si and W_sv_GW, whose projectors are applied in real space on slabs. Structures were converged on r²SCAN+rVV10's own forces, to 0.03 eV/Å unless a doubt says otherwise, by our optimiser, in which a learned potential only chooses the next point. Each energy is then a single point from a fresh start, with its total moment held at a whole number. Where a closed shell on a slab had orbitals that polarise easily, or a narrow gap, a start with opposed moments was tried too, and a triplet if that won, if the gap was narrow or, in r²SCAN+rVV10, if one atom had filled and empty levels close together. A molecule with a small gap was tried at other total moments. Other methods began from r²SCAN+rVV10's moments, and on a slab kept an open shell's total. The lowest state is given, and that search can miss a lower one. The values in HSE06-D3(BJ), rev-vdW-DF2 and RPBE are such single points on r²SCAN+rVV10's structures, and not those methods' own minima or saddles. RPBE has no dispersion term, so can put a state that dispersion binds, as it does a large adsorbed molecule, far too high. Short launches in RPBE start each run, seed its spins, and print the charges of r²SCAN+rVV10's orbitals, which they then hold still. Their energies and forces, of which VASP can warn, aren't used.", "search": "Paths were searched with the potential PET-MAD (PET-MAD-S 1.6, learned from r²SCAN without spin), with D3(BJ) added. From 6 choices of reacting atoms it relaxed 224 poses with the bonds half made, tried to climb from 41 of them to saddles, and drove the bonds from 20 other starts, and found 4 paths, repeats included. One of the lowest paths was then tried in DFT. Each saddle has a negative curvature in DFT, and was followed down on both sides. A lower path, or another reaction altogether, may exist. Any barrier between the gas and the path's start wasn't searched for in DFT.", "zero_point_terms": "They are harmonic, from the vibrations of 7 atoms at and around the reacting bonds, with all the others held. Each is for r²SCAN+rVV10's own states, and needn't suit a method whose value is between others. DFT's are from central differences of 0.03 Å, which soften the turning of an X–H, so that a free H₂'s or HF's reads up to about 200i cm⁻¹. "}, "known_errors": ["This sort of step hasn't been checked against measurements. Where 17 of our saddles' energies from the gas were set against experiments, mostly for small molecules on silicon and metals, r²SCAN+rVV10 was off by 0.38 eV on average (70% of their mean size), and too low in 16. On the same structures the error was 0.30 eV (55%) in rev-vdW-DF2, 0.28 eV (51%) in RPBE. These checks, and any counts of repeated searches, are from calculations in our DFT code, another code. On our DFT code's structures for 81 cases, VASP's barriers and energies differed from that code's by a mean 0.016 eV in r²SCAN+rVV10 (1.4% of their mean size), by 0.009 eV or less in HSE06-D3(BJ) and RPBE (under 1%), and by 0.031 eV in rev-vdW-DF2 (3%). In the 38 quickest of 64 cases that were repeated whole, r²SCAN+rVV10's values differed by a median 0.013 eV (1%). But three of those searches ended with another path or site, and had values up to fourfold, or 1.5 eV, apart.", "In 97 random steps of this kind, searched with one potential, a second search with twice the tries found a path more than 0.1 eV lower, or one with no barrier, in 16, where barriers averaged 0.9 eV. Three slower ones hadn't ended, and neither search can find a mechanism that wasn't among its routes.", "In our DFT code, a finer k-mesh moved barriers and reaction energies by under 0.01 eV on average (under 1%), and by 0.17 eV at most.", "Energies are electronic ones, extrapolated to no smearing, with no zero-point, thermal or entropy terms and no spin–orbit coupling. They hold for this slab and coverage, and the slab's size wasn't varied for this case."], "doubts": ["Some of these results are doubtful; see the notes after them."], "reacting_bonds": {"site_and_mechanism": "from a CH₃ bonded to one N", "bonds_to_form": ["O150–H149"], "bonds_to_break": ["C143–H149"]}, "outcome": "One saddle was found on the path.", "values": [{"quantity": "barrier", "definition": "The energy of the saddle less that of the path's start.", "eV": {"r²SCAN+rVV10": 0.9, "HSE06-D3(BJ)": 0.88, "rev-vdW-DF2": 0.69, "RPBE": 0.63}, "agreement": "The slab's 3 methods with dispersion span 0.21 eV, or 23% of r²SCAN+rVV10's value.", "zero_point_term_to_add_eV": {"r²SCAN+rVV10": -0.14}}, {"quantity": "saddle's energy from the gas", "definition": "The energy of the saddle less that of the reactants apart. It's negative where the saddle lies below the gas's level.", "eV": {"r²SCAN+rVV10": -1.1, "HSE06-D3(BJ)": -0.76, "rev-vdW-DF2": -1.2, "RPBE": -0.33}, "agreement": "The slab's 3 methods with dispersion agree on the sign, and span 0.44 eV, or 40% of r²SCAN+rVV10's value. RPBE, without dispersion, has the same sign as r²SCAN+rVV10.", "zero_point_term_to_add_eV": {"r²SCAN+rVV10": -0.01}}, {"quantity": "reverse barrier", "definition": "The energy of the saddle less that of the path's end.", "eV": {"r²SCAN+rVV10": 0.29, "HSE06-D3(BJ)": 0.39, "rev-vdW-DF2": 0.26, "RPBE": 0.37}, "agreement": "The slab's 3 methods with dispersion span 0.13 eV, or 45% of r²SCAN+rVV10's value.", "zero_point_term_to_add_eV": {"r²SCAN+rVV10": -0.1}}, {"quantity": "adsorption energy, with the surface already a radical", "definition": "The energy of the path's start less that of the reactants apart. In that state the surface already has unpaired spins, so the gas isn't merely adsorbed. Only places near the reacting sites were searched.", "eV": {"r²SCAN+rVV10": -2.0, "HSE06-D3(BJ)": -1.63, "rev-vdW-DF2": -1.89, "RPBE": -0.96}, "agreement": "The slab's 3 methods with dispersion agree on the sign, and span 0.37 eV, or 19% of r²SCAN+rVV10's value. RPBE, without dispersion, has the same sign as r²SCAN+rVV10.", "zero_point_term_to_add_eV": {"r²SCAN+rVV10": 0.13}}, {"quantity": "reaction energy", "definition": "The energy of the products apart less that of the reactants apart. It's negative where the step releases energy. The surface after was relaxed from this path's end, and may not be in its lowest form.", "eV": {"r²SCAN+rVV10": -1.26, "HSE06-D3(BJ)": -1.19, "rev-vdW-DF2": -1.41, "RPBE": -1.32}, "agreement": "The slab's 3 methods with dispersion agree on the sign, and span 0.22 eV, or 17% of r²SCAN+rVV10's value. RPBE, without dispersion, has the same sign as r²SCAN+rVV10.", "zero_point_term_to_add_eV": {"r²SCAN+rVV10": -0.02}}, {"quantity": "reaction energy before anything leaves", "definition": "The energy of the path's end less that of the reactants apart.", "eV": {"r²SCAN+rVV10": -1.39, "HSE06-D3(BJ)": -1.15, "rev-vdW-DF2": -1.46, "RPBE": -0.7}, "agreement": "The slab's 3 methods with dispersion agree on the sign, and span 0.31 eV, or 22% of r²SCAN+rVV10's value. RPBE, without dispersion, has the same sign as r²SCAN+rVV10.", "zero_point_term_to_add_eV": {"r²SCAN+rVV10": 0.09}}, {"quantity": "desorption energy of what leaves", "definition": "The energy of the products apart less that of the path's end. It includes the surface's relaxation afterwards, and no barrier to it was searched for.", "eV": {"r²SCAN+rVV10": 0.14, "HSE06-D3(BJ)": -0.04, "rev-vdW-DF2": 0.04, "RPBE": -0.62}, "agreement": "The slab's 3 methods with dispersion disagree on the sign, and span 0.18 eV, or 129% of r²SCAN+rVV10's value. RPBE, without dispersion, has the opposite sign to r²SCAN+rVV10.", "zero_point_term_to_add_eV": {"r²SCAN+rVV10": -0.1}}], "rate_constants": {"about": "log₁₀ of rates in s⁻¹ over one saddle at one site, by harmonic transition-state theory. Each takes its method's energies, and r²SCAN+rVV10's quantum vibrations of the atoms that the zero-point terms cover, with those under 50 cm⁻¹ raised to that. The spread is that of the methods with dispersion. It isn't the whole error, since tunnelling, other paths, anharmonic motion and the other atoms' entropy are left out. None is given where a barrier is too low for the theory, or from a molecule that the method binds by under 3kT. They haven't been checked against measurements, and aren't rates of growth or etching.", "tables": [{"of": "From the path's start over the saddle. The molecule can desorb instead, so this doesn't rank gases by how readily they react.", "rates": [{"celsius": 100, "log10_per_second": {"r²SCAN+rVV10": 2.2, "HSE06-D3(BJ)": 2.5, "rev-vdW-DF2": 5.1, "RPBE": 5.9}, "spread_in_decades": 2.9}, {"celsius": 200, "log10_per_second": {"r²SCAN+rVV10": 4.4, "HSE06-D3(BJ)": 4.7, "rev-vdW-DF2": 6.7, "RPBE": 7.3}, "spread_in_decades": 2.3}, {"celsius": 300, "log10_per_second": {"r²SCAN+rVV10": 5.9, "HSE06-D3(BJ)": 6.1, "rev-vdW-DF2": 7.7, "RPBE": 8.2}, "spread_in_decades": 1.8}, {"celsius": 400, "log10_per_second": {"r²SCAN+rVV10": 6.9, "HSE06-D3(BJ)": 7.1, "rev-vdW-DF2": 8.5, "RPBE": 8.9}, "spread_in_decades": 1.6}]}]}, "notes": ["A separate search over sites and conformers found no product of this equation alone that lies more than 0.05 eV below this path's.", "HSE06-D3(BJ)'s exact exchange is on VASP's coarser grid (PRECFOCK = Fast). "], "states": {"about": "All of these are r²SCAN+rVV10's, unless a key names another method. An atom's number is its place in the cell, and a bonded neighbour is any atom within about 1.3 times the sum of the covalent radii, which at a saddle can be a mere contact. Energies count from the surface before the step, with any arriving gas far away. An imaginary wavenumber is from DFT's curvature along a direction that the optimiser's model gave, so its size is roughly a lower limit. Stiff vibrations are the harmonic ones above 1300 cm⁻¹, of the atoms around the reacting bonds alone. An atom's moment is that within its Voronoi cell. A slab's gap and edges are those of the whole thin slab at its k-points, surface states and underside included, so they aren't the material's own. Where a molecule has no bound empty level, its LUMO is a state of its box. The dipole is the whole cell's, and is positive where its positive end is on top. Bader's charges are from VASP's smooth valence density, in basins that critic2 found, and in tests lay up to 0.23 e from those of our DFT code (about 6% of Si's, and 10% of H's). ", "in_order": [{"state": "the surface before the step", "is": "a minimum", "lengths_Å": {"C143–H149": 1.09}, "stiff_vibrations_per_cm": [1437, 1476, 1485, 2974, 3034, 3123], "bonded_neighbours_Å": {"C143": "H149 1.09, H148 1.10, H147 1.10, N142 1.45", "H149": "C143 1.09"}, "bader_charges_e": {"C143": 0.35, "H149": 0.04}, "gap_eV": {"r²SCAN+rVV10": 4.2, "HSE06-D3(BJ)": 5.09}, "band_edges_from_the_vacuum_eV": {"r²SCAN+rVV10": {"highest_filled": -5.59, "lowest_empty": -1.38}, "HSE06-D3(BJ)": {"highest_filled": -6.15, "lowest_empty": -1.06}}, "dipole_e_Å": 0.43}, {"state": "the arriving gas", "is": "a molecule of HO", "stiff_vibrations_per_cm": [3693], "bonded_neighbours_Å": {"O150": "H151 0.97"}, "bader_charges_e": {"O150": -0.61}, "moments_muB": {"molecule": 1.0, "O150": 0.95}, "homo_lumo_gap_eV": {"r²SCAN+rVV10": 2.33, "HSE06-D3(BJ)": 4.09}}, {"state": "the path's start", "is": "a minimum", "energy_eV": -2.0, "lengths_Å": {"O150–H149": 2.39, "C143–H149": 1.1}, "stiff_vibrations_per_cm": [1381, 1443, 1480, 2985, 3067, 3119, 3799], "bonded_neighbours_Å": {"C143": "H148 1.09, H147 1.09, H149 1.10, N142 1.44", "H149": "C143 1.10", "O150": "H151 0.96, W112 1.97"}, "bader_charges_e": {"C143": 0.3, "H149": 0.11, "O150": -1.19, "sum over the atoms from the gas": -0.59}, "moments_muB": {"cell": 1.0, "N142": 0.79}, "gap_eV": {"r²SCAN+rVV10": 1.51, "HSE06-D3(BJ)": 2.44}, "dipole_e_Å": 0.5, "other_bonds_since_the_reactants": "W112–O150 formed"}, {"state": "the saddle", "is": "a saddle", "energy_eV": -1.1, "lengths_Å": {"O150–H149": 1.26, "C143–H149": 1.36}, "angles_deg": {"C143–H149–O150": 144}, "imaginary_wavenumber_per_cm": 1156, "stiff_vibrations_per_cm": [1334, 1472, 1562, 3033, 3136, 3775], "bonded_neighbours_Å": {"C143": "H147 1.09, H148 1.09, H149 1.36, N142 1.38", "H149": "C143 1.36", "O150": "H151 0.96, W112 2.14"}, "bader_charges_e": {"C143": 0.27, "H149": 0.4, "O150": -1.2}, "moments_muB": {"cell": 1.0, "N142": 0.43, "C143": 0.14, "H149": 0.13}, "gap_eV": {"r²SCAN+rVV10": 1.31, "HSE06-D3(BJ)": 2.27}, "dipole_e_Å": 0.62, "other_bonds_since_the_reactants": "W112–O150 formed"}, {"state": "the path's end", "is": "a minimum", "energy_eV": -1.39, "lengths_Å": {"O150–H149": 0.98, "C143–H149": 2.12}, "stiff_vibrations_per_cm": [1478, 1596, 3103, 3222, 3436, 3755], "bonded_neighbours_Å": {"C143": "H147 1.09, H148 1.09, N142 1.36", "H149": "O150 0.98", "O150": "H151 0.97, H149 0.98, W112 2.40"}, "bader_charges_e": {"C143": 0.34, "H149": 0.64, "O150": -1.29}, "moments_muB": {"cell": 1.0, "C143": 0.43, "N142": 0.14}, "gap_eV": {"r²SCAN+rVV10": 1.37, "HSE06-D3(BJ)": 2.04}, "dipole_e_Å": 0.67, "other_bonds_since_the_reactants": "W112–O150 formed"}, {"state": "the surface after the step", "is": "a minimum", "stiff_vibrations_per_cm": [1474, 3135, 3266], "bonded_neighbours_Å": {"C143": "H148 1.08, H147 1.08, N142 1.35"}, "bader_charges_e": {"C143": 0.42}, "moments_muB": {"cell": 1.0, "C143": 0.5, "W112": 0.19}, "gap_eV": {"r²SCAN+rVV10": 1.56, "HSE06-D3(BJ)": 2.19}, "band_edges_from_the_vacuum_eV": {"r²SCAN+rVV10": {"highest_filled": -3.92, "lowest_empty": -2.36}, "HSE06-D3(BJ)": {"highest_filled": -4.3, "lowest_empty": -2.11}}, "dipole_e_Å": 0.38}, {"state": "the leaving gas", "is": "a molecule of H₂O", "lengths_Å": {"O150–H149": 0.96}, "stiff_vibrations_per_cm": [1636, 3786, 3889], "bonded_neighbours_Å": {"H149": "O150 0.96", "O150": "H151 0.96, H149 0.96"}, "bader_charges_e": {"H149": 0.62, "O150": -1.25}, "homo_lumo_gap_eV": {"r²SCAN+rVV10": 7.19, "HSE06-D3(BJ)": 7.96}}]}, "structures": {"about": "Positions in Å of the reacting groups and the atoms that hold them, with the vacuum along +z. The slab is periodic in its plane, so two bonded atoms may be printed a cell apart. The minima and saddles are r²SCAN+rVV10's.", "the path's start": "W112 1.54 11.67 15.81; N142 -0.59 12.44 15.74; C143 -0.98 13.57 16.54; H147 -2.03 13.83 16.40; H148 -0.34 14.43 16.31; H149 -0.80 13.30 17.59; O150 0.64 11.39 17.54; H151 1.13 10.78 18.09", "the saddle": "W112 1.52 11.71 15.76; N142 -0.57 12.21 15.74; C143 -0.96 13.11 16.72; H147 -2.03 13.16 16.94; H148 -0.46 14.08 16.68; H149 -0.14 12.53 17.65; O150 0.97 11.96 17.81; H151 0.90 11.13 18.30", "the path's end": "W112 1.42 11.66 15.70; N142 -0.57 12.00 15.92; C143 -1.11 13.04 16.61; H147 -2.19 13.09 16.74; H148 -0.51 13.94 16.73; H149 0.18 12.29 18.11; O150 1.10 11.94 18.06; H151 1.06 11.03 18.40"}, "notes_on_the_results": {"doubts": ["In the path's start the surface's own atoms have moments of 1.1 μB in all, where they had almost none. So an electron has already passed, or a bond has opened, and any value that counts from that state isn't from the unreacted gas."]}, "run_times": ["search for the lowest product with the learned potential PET-MAD and D3(BJ), 2 runs (151 to 159 atoms): 907 to 1,139 s each on 16 vCPUs (AMD EPYC).", "first guesses at the step's saddles with the learned potential PET-MAD and D3(BJ) (159 atoms): 1,074 s on 16 vCPUs (AMD EPYC).", "relaxations with a learned potential, and not DFT (149 atoms): 53 s on one shared H100.", "checks of the proposed structures with the learned potential PET-MAD and D3(BJ) (159 atoms): 117 s on 8 vCPUs (AMD EPYC).", "r²SCAN+rVV10 relaxation in VASP, with the learned potential PET-MAD choosing the steps (112 atoms): 765 s on 16 vCPUs (AMD EPYC).", "r²SCAN+rVV10 single point in VASP, after a rough start in RPBE, 22 runs (112 to 151 atoms): 283 to 3,440 s each on 32 vCPUs (AMD EPYC, Intel Xeon).", "r²SCAN+rVV10 relaxation of a molecule in VASP, with the learned potential PET-MAD choosing the steps, 6 runs (2 to 47 atoms): 80 to 4,562 s each on 8 vCPUs (AMD EPYC).", "r²SCAN+rVV10 single point of a molecule in VASP, after a rough start in RPBE, 4 runs (2 to 47 atoms): 104 to 547 s each on 8 vCPUs (AMD EPYC).", "r²SCAN+rVV10 relaxation in VASP, with the learned potential PET-MAD choosing the steps, 18 runs (148 to 151 atoms): 616 to 6,506 s each on 32 vCPUs (AMD EPYC, Intel Xeon).", "r²SCAN+rVV10 search for saddles and their ends in VASP, with the learned potential PET-MAD choosing the steps, 2 runs (151 atoms): 5,469 to 72,650 s each on 32 vCPUs (AMD EPYC).", "rev-vdW-DF2 single point of a molecule in VASP, after a rough start in RPBE, 3 runs (2 to 3 atoms): 39 to 171 s each on 8 vCPUs (AMD EPYC, Intel Xeon).", "RPBE single point of a molecule in VASP, after a rough start in RPBE, 3 runs (2 to 3 atoms): 16 to 95 s each on 8 vCPUs (AMD EPYC, Intel Xeon).", "HSE06-D3(BJ) single point of a molecule in VASP, after a rough start in RPBE, 3 runs (2 to 3 atoms): 29 to 84 s each on 8 vCPUs (AMD EPYC).", "rev-vdW-DF2 single point in VASP, after a rough start in RPBE, 7 runs (148 to 151 atoms): 373 to 1,431 s each on 16 vCPUs (AMD EPYC, Intel Xeon).", "RPBE single point in VASP, after a rough start in RPBE, 7 runs (148 to 151 atoms): 371 to 697 s each on 16 vCPUs (AMD EPYC, Intel Xeon).", "HSE06-D3(BJ) single point in VASP, after a rough start in RPBE, 7 runs (148 to 151 atoms): 690 to 3,698 s each on 32 vCPUs (AMD EPYC, Intel Xeon).", "r²SCAN+rVV10 force constants by finite differences in VASP, 7 runs (148 to 151 atoms): 2,379 to 7,813 s each on 32 vCPUs (AMD EPYC, Intel Xeon).", "r²SCAN+rVV10 force constants by finite differences in VASP, 3 runs (2 to 3 atoms): 292 to 963 s each on 8 vCPUs (AMD EPYC, Intel Xeon).", "search for the step's paths with the learned potential PET-MAD and D3(BJ) (151 atoms): 5,095 s on 16 vCPUs (AMD EPYC)."]}